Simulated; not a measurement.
{"formula": "Sr3Co2O7", "space_group": "I4/mmm", "property": "magnetocrystalline anisotropy and orbital moments", "method": {"name": "r²SCAN with spin–orbit coupling, by second variation with a local stand-in for r²SCAN's exchange–correlation kernel in the spins' response", "program": "dft", "known_error": "On 20 ferromagnetic metals in our tests, given their measured structures and orders, it had the measured easy direction for 15 and the anisotropy constant within a factor of two for 10, but another order can reverse its sign."}, "notes": ["These values belong to the calculated collinear order, which may well not be the real one, and another order would have others.", "The finest k-mesh has 2,304 points, with 90 empty bands and a smearing of 0.1 eV.", "An element's sites are numbered as they come in the structure.", "The remaining notes are on the crystal's structure and ground state.", "r²SCAN+U can choose the wrong magnetic order, or give one to a crystal that really has none."], "caution": "The crystal's structure or ground state is in some doubt; see the notes after the results.", "structure": {"cell": {"a": 3.883, "c": 19.667}, "sites": [["Sr", "2a", 0, 0, 0], ["Sr", "4e", 0, 0, 0.18], ["Co", "4e", 0, 0, 0.4031], ["O", "2b", 0, 0, 0.5], ["O", "4e", 0, 0, 0.3081], ["O", "8g", 0, 0.5, 0.0947]], "relaxed_in": "r²SCAN+U (U = 2.3 eV on Co)", "starting_structure": "a calculated one from the Alexandria database"}, "values": {"anisotropy_constant_MJ_per_m3": null}, "ground_state": {"method": "r²SCAN+U", "program": "dft", "energy_above_hull_meV_per_atom": 45, "magnetic_order": "ferromagnetic", "kind_of_order_is_decided_in_this_method": false}, "notes_on_the_results": {"notes": ["None of the figures below is given as a value, since it is an oxide or a halide that comes out as a metal, which is often false and then spoils the anisotropy.", "Spin–orbit coupling is added to the collinear state by second variation. In r²SCAN the spin moments within atomic spheres are Co 1.93, O1 0.22, O2 0.09, O3 0.04 μB. This calculation leaves out the U, so its moments and gap differ from the ground state's. The net spin moment gives μ₀M = 0.38 T.", "The easy axis comes out as c. Spins at right angles to it, along a, cost 0.240 meV per magnetic atom more, so K = 0.52 MJ/m³, to within about 0.09 from the k-points and their smearing.", "Orbital moments within atomic spheres, in second variation, with the spins along c and then along a, and positive where parallel to the atom's spin: Co 0.080 and 0.074; O1 −0.001 and 0.005; O2 0.002 and 0.001; O3 0.000 and 0.005 μB.", "The remaining notes are on the crystal's structure and ground state.", "Another structure of this formula, one built by analogy in space group Ccce, lies 14 meV per atom below the crystal.", "The magnetic order is undecided, since the lowest states are too close to rank with confidence.", "The Co ions lie on a symmetry axis and, by a rough count from the net moment, may have their d level partly filled, and no run started from a Jahn–Teller distortion that alternates from ion to ion. So r²SCAN+U could have missed a gap that needs such a distortion, or an order of the orbitals or charges.", "The crystal comes out as a metal with its U, which suits insulators: a U favours moments, and an order of charges or orbitals that would open a gap can be missed."]}, "run_times": {"this_property": ["r²SCAN single point with force-theorem magnetic anisotropy, 2 runs (12 atoms, 288 k-points, spin-polarised): 27 s and 74 s (2,304-point k-mesh for the non-self-consistent bands) on 16 vCPUs (AMD EPYC).", "pymatgen, Ewald sums of magnetic dipoles: 1 s on 4 vCPUs (Intel Xeon).", "Together these used 27 vCPU-minutes."]}}